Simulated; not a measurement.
{"formula": "Sc2ZrCu3", "space_group": "P4/mmm", "property": "electric field gradients and quadrupole couplings", "method": {"name": "r²SCAN", "program": "dft", "known_error": "In our tests on 74 crystals, none a known magnet or with a U, 83 quadrupole couplings lay typically 10% from the measured ones, but small ones can be far off, and in four salts with nearly degenerate d orbitals Fe's Mössbauer splittings were mostly 1.6 to 3 times too large."}, "notes": ["The gradients are those of the magnetic state, whose order, uneven filling of the orbitals or slight distortion can give a site a gradient or an asymmetry that the structure's symmetry forbids.", "The remaining notes are on the crystal's structure and ground state.", "r²SCAN can give a metal moments that are too large, or that the real one lacks, and can choose the wrong order."], "caution": "Some of these results are doubtful; see the notes after them.", "structure": {"cell": {"a": 3.229, "c": 9.819}, "sites": [["Sc", "2g", 0, 0, 0.3353], ["Zr", "1a", 0, 0, 0], ["Cu", "1d", 0.5, 0.5, 0.5], ["Cu", "2h", 0.5, 0.5, 0.1719]], "relaxed_in": "r²SCAN", "starting_structure": "a calculated one from the Alexandria database"}, "values": {"sites": null}, "ground_state": {"method": "r²SCAN", "program": "dft", "energy_above_hull_meV_per_atom": 23, "magnetic_order": "antiferromagnetic", "kind_of_order_is_decided_in_this_method": false}, "notes_on_the_results": {"notes": ["The gradients are for atoms at rest. Vzz is the tensor's principal value of largest size, in 10²¹ V/m², and η its asymmetry. C_Q is the size of eQVzz/h, for ⁶³Cu, which has spin 3/2 and Q = −220 mb (Stone, IAEA, INDC(NDS)-0833, 2021). A site's number counts its element's sites in the structure's order. None is given as a value, since a gradient at Cu didn't settle.", "The gradient at Cu1 didn't settle, since its Vzz of about +0.04 changes by 0.09 on a coarser mesh of k-points.", "The gradient at Cu2 didn't settle, since its Vzz of about +0.33 changes by 0.14 on a coarser mesh of k-points.", "Vzz at other sites: Sc −0.39, Zr +1.22.", "At another element's site that isn't called unsure, a coarser mesh of k-points may change the gradient by up to a quarter, or by 0.04 × 10²¹ V/m² where it is small.", "The remaining notes are on the crystal's structure and ground state.", "The magnetic order is undecided, since the lowest states are too close to rank with confidence."]}, "run_times": {"this_property": ["r²SCAN single point with electric field gradients, 2 runs (12 atoms, spin-polarised): 19 s (484 k-points) and 32 s (900 k-points) on 16 vCPUs (AMD EPYC)."]}}